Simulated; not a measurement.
{"formula": "Th6AsSe2S3", "space_group": "C2/m", "property": "electric field gradients and quadrupole couplings", "method": {"name": "r²SCAN", "program": "dft", "known_error": "In our tests on 74 crystals, 83 quadrupole couplings of various elements lay typically 10% from the measured ones, and within 25% four times in five, though small ones can be far off."}, "notes": ["The gradients are for atoms at rest. Vzz is the tensor's principal value of largest size. A coupling is the size of eQVzz/h, for the isotope's tabulated quadrupole moment Q (Stone, IAEA, INDC(NDS)-0833, 2021). A site's number counts its element's sites in the structure's order.", "Spin–orbit coupling is left out, which can move the gradients at and beside Th. In our tests it moved some heavy elements' by next to nothing, and Bi's in Bi₂Se₃ by over half.", "We haven't compared a gradient at Th1 and Th2 with measurement, so the known error doesn't cover it."], "caution": "Some of these results are doubtful; see the notes after them.", "values": {"sites": {"Th1": {"Vzz_1e21_V_per_m2": -6.48, "asymmetry": 0.06, "isotope": "229Th", "quadrupole_coupling_size_MHz": 487, "highest_NQR_line_MHz": 146}, "Th2": {"Vzz_1e21_V_per_m2": -6.26, "asymmetry": 0.06, "isotope": "229Th", "quadrupole_coupling_size_MHz": 471, "highest_NQR_line_MHz": 141}, "As": {"Vzz_1e21_V_per_m2": 0.1, "asymmetry": 0.57, "Vzz_axis": "at 44° to its shortest bond (to Th)", "isotope": "75As", "quadrupole_coupling_size_MHz": 0.716, "highest_NQR_line_MHz": 0.377}, "Se": {"Vzz_1e21_V_per_m2": 1.12, "asymmetry": 0.07}, "S1": {"Vzz_1e21_V_per_m2": 0.24, "asymmetry": 0.59, "isotope": "33S", "quadrupole_coupling_size_MHz": 0.397, "highest_NQR_line_MHz": 0.21}, "S2": {"Vzz_1e21_V_per_m2": -0.11, "asymmetry": 0.83, "isotope": "33S", "quadrupole_coupling_size_MHz": 0.179, "highest_NQR_line_MHz": 0.099}}}, "structure": {"cell": {"a": 7.151, "b": 12.385, "c": 7.18, "beta": 109.39}, "sites": [["Th", "4i", 0.2418, 0, 0.7342], ["Th", "8j", 0.246, 0.335, 0.7336], ["As", "2a", 0, 0, 0], ["Se", "4g", 0, 0.3331, 0], ["S", "2d", 0, 0.5, 0.5], ["S", "4h", 0, 0.1665, 0.5]], "relaxed_in": "r²SCAN", "starting_structure": "a calculated one from the Alexandria database"}, "ground_state": {"method": "r²SCAN", "program": "dft", "energy_above_hull_meV_per_atom": 2, "magnetic_order": "none"}, "notes_on_the_results": {"notes": ["At As, a coarser mesh of k-points changes the gradient by 32%.", "By Löwdin's projections, As's p orbital along the axis of Vzz holds 1.26 electrons, and the two across it 1.27 each on average. These counts move charge from anions to cations, so they compare only between sites with like neighbours, and to about 0.03 electron. In our tests an imbalance of under 0.2 electron followed the gradient poorly.", "At Th1, Th2, Se, S1 and S2, a coarser mesh of k-points may change the gradient by up to a quarter, or by 0.04 × 10²¹ V/m² where it is small.", "Where the asymmetry is near 1, Vzz's sign and axis say little."]}, "run_times": {"this_property": ["r²SCAN single point with electric field gradients, 2 runs (12 atoms): 19 s (288 k-points) and 62 s (648 k-points) on 16 vCPUs (Intel Xeon).", "r²SCAN single point (12 atoms, 288 k-points): 27 s on 16 vCPUs (Intel Xeon).", "Together these used 29 vCPU-minutes."]}}